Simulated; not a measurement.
{"property": "how strain changes a hop's barrier", "host": "β-Ga2O3", "formula": "Ga2O3", "defect": "an interstitial Ge", "symbol": "Ge_i", "method": "Plane-wave PAW DFT, in a supercell of 170 sites with one k-point away from Γ, Gaussian smearing of 0.01 eV and no symmetry, at 0 K and without vibrations, dispersion or spin–orbit coupling. The starts are the lowest form and the highest saddle of the lowest path for long-range travel that a search with elastic bands had found in r²SCAN, without strain and with an older build. r²SCAN relaxed the atoms to 0.005 eV/Å without strain, and to 0.01 at each strain of the series. The saddle, to twice those forces, came from a minimum-mode search that tested its curvature and order once but not its ends, and was mostly followed by relaxations across that mode and our own Newton steps along it. HSE06 and PBEsol each moved the atoms again, without strain. Each method has its own lattice and elastic constants, and its cutoff's middle is 570 eV in r²SCAN, 510 eV in HSE06 and 510 eV in PBEsol. Each relaxed cell was searched for lower electronic states. A strained one starts from the unstrained structure and magnetic order, so another form may come lower under strain. Dipoles come from the stress less the perfect supercell's, averaged over the defect's own symmetry. Charged formation energies have Kumagai and Oba's correction, with r²SCAN's static permittivity and its slope in the strain. Their dipoles take the band edge's own slope, in place of the program's estimated offset. A barrier is a plain difference of energies.", "known_error": "This kind missed its check against measurements. The main methods missed five measured migration volumes, all small, by 93% of their mean size on average. Only one was in a host with a gap, germanium, where r²SCAN has the right sign but over twice the size. No saddle's anisotropy was checked. A migration volume can depend on the supercell's size, mostly in oxides and Ge. In r²SCAN a larger supercell changed 13 of 77 migration volumes by over 10% and 0.5 Å³, with a median of 19% among those. Ten of them were among the 32 in oxides, and two among the five in Ge.", "definitions": "Strain and stress are positive in tension. The conventional cell's a lies along x and its b in the plane of x and y, and tensors are listed as xx, yy, zz, yz, xz and xy. The elastic dipole is minus the formation energy's slope in the strain, with the atoms' chemical potentials fixed. The relaxation volume is that energy's slope in the pressure, where 1 Å³ is 6.24 meV/GPa. It's the crystal's change of volume at a fixed number of sites. An atom's listed neighbours are only its nearest, and may leave out bonds that are over about a tenth longer. A charged defect's values depend on where its electrons go, and have the Fermi level tied to the valence band's top unless they name the conduction band. Where a strain splits either edge, dipoles and slopes take its mean. The barrier is the saddle's energy over the lowest form's, which needn't lie beside it, and leaves out the defect's formation. The migration dipole is the saddle's less the mean over the lowest form's orientations, and a positive migration volume means that pressure raises the barrier. Under biaxial strain the crystal is a film on the named plane with a free face, and under uniaxial stress a bar along the named direction with free sides, both by linear elasticity.", "notes": ["Another saddle on the path lay within 0.15 eV of this one, and could become the highest under strain.", "Another form lay within 0.15 eV of the lowest, and could fall below it under strain.", "This charge needn't be the stable one at a given Fermi level.", "Without strain, one such path runs only along one line, or any equivalent one, and the search found none as low that spreads further."], "host_crystal": {"space_group": "C2/m", "a_b_c_Å": {"r²SCAN": [12.256, 3.04, 5.809], "HSE06": [12.279, 3.042, 5.808], "PBEsol": [12.279, 3.047, 5.81]}, "β_in_r²SCAN_degrees": 103.8, "volume_per_atom_Å3": {"r²SCAN": 10.51, "HSE06": 10.53, "PBEsol": 10.56}, "bulk_modulus_GPa": {"r²SCAN": 181, "HSE06": 181, "PBEsol": 168}, "elastic_constants_in_r²SCAN_GPa": {"C11": 243, "C12": 126, "C13": 138, "C15": -20, "C22": 355, "C23": 84, "C25": 13, "C33": 355, "C35": 9, "C44": 55, "C46": 19, "C55": 74, "C66": 99}, "band_gap_eV": {"r²SCAN": 3.02, "HSE06": 4.19, "PBEsol": 2.23}, "gap_under_pressure_meV_per_GPa": {"r²SCAN": 45.0, "HSE06": 46.3, "PBEsol": 45.6}}, "lowest_form": {"charge": 2, "net_spin_μB": 0, "structure_in_r²SCAN": {"point_group_within_0.1_Å": "m", "in_words": "One Ge has 3 O at 1.79 to 1.86 Å and 1 Ga at 2.27 Å, and lies 0.76 Å from a site of Ga, which in the perfect crystal has 6 neighbours at a mean 2.00 Å. One Ga lies between the sites, with 4 O at 1.91 to 1.96 Å, 1 Ge at 2.27 Å and 1 Ga at 2.63 Å. The host's other largest moves are Ga by 0.49 Å, O by 0.42 Å, O by 0.41 Å and O by 0.32 Å.", "nearest_atoms_Å": ["Ga 0.86 0.00 -0.75", "Ge -0.86 0.00 0.75", "O -2.49 0.00 0.01", "O -0.55 -1.52 1.77", "O -0.55 1.53 1.76", "O 0.27 1.77 -1.16", "O 0.28 -1.77 -1.16", "O 2.44 0.01 -1.90", "O 1.92 0.01 0.90", "Ga 3.44 0.01 -0.24"]}, "Bader_charges_and_volumes_in_r²SCAN": "Ge +1.53 e and 10.5 Å³; Ga +1.71 e and 8.3 Å³; the perfect host's Ga +1.99 e and 7.7 Å³; the perfect host's O -1.33 e and 12.4 Å³", "elastic_dipole_eV": {"r²SCAN": [23.1, 20.0, 21.1, 0.0, 1.0, 0.0], "HSE06": [23.8, 20.2, 21.3, 0.0, 1.2, 0.0], "PBEsol": [21.0, 18.7, 20.2, 0.0, 1.5, 0.0]}, "relaxation_volume_Å3": {"r²SCAN": 19.2, "HSE06": 19.6, "PBEsol": 19.2}, "relaxation_volume_with_the_Fermi_level_at_the_conduction_band_Å3": {"r²SCAN": 33.7, "HSE06": 34.4, "PBEsol": 33.8}}, "saddle": {"charge": 2, "net_spin_μB": 0, "structure_in_r²SCAN": {"point_group_within_0.1_Å": "m", "in_words": "One Ge lies between the sites, with 3 O at 1.77 to 1.91 Å and 2 Ga at 2.41 Å. The host's other largest moves are Ga by 0.45 Å, O by 0.36 Å and Ga by 0.36 Å.", "nearest_atoms_Å": ["Ge 0.00 0.00 0.00", "O -1.77 -0.01 0.09", "O 0.88 -1.44 -0.88", "O 0.88 1.44 -0.89", "Ga 1.49 1.52 1.14", "Ga 1.49 -1.51 1.15", "Ga 1.43 0.00 -2.31", "Ga -2.27 -0.01 -1.77"]}, "Bader_charges_and_volumes_in_r²SCAN": "Ge +1.37 e and 10.8 Å³", "elastic_dipole_eV": {"r²SCAN": [20.6, 13.6, 22.5, 0.0, 4.4, 0.0], "HSE06": [20.8, 13.3, 22.9, 0.0, 4.9, 0.0], "PBEsol": [19.4, 13.9, 18.5, 0.0, 3.8, 0.0]}, "relaxation_volume_Å3": {"r²SCAN": 17.1, "HSE06": 17.1, "PBEsol": 16.9}, "relaxation_volume_with_the_Fermi_level_at_the_conduction_band_Å3": {"r²SCAN": 31.5, "HSE06": 32.0, "PBEsol": 31.5}}, "hop": {"largest_moves_between_its_ends": "Ge by (0.0, -0.7, 0.0) Å", "barrier_eV": {"r²SCAN": 0.82, "HSE06": 0.88, "PBEsol": 0.66}, "migration_dipole_eV": {"r²SCAN": [-2.5, -6.4, 1.4, 0.0, 3.4, 0.0], "HSE06": [-3.0, -6.9, 1.5, 0.0, 3.6, 0.0], "PBEsol": [-1.6, -4.8, -1.8, 0.0, 2.3, 0.0]}, "migration_volume_Å3": {"r²SCAN": -2.2, "HSE06": -2.5, "PBEsol": -2.3}, "slopes_of_the_barrier": {"meV_per_%_of_biaxial_strain": {"(0 0 1)": {"r²SCAN": 92, "HSE06": 104, "PBEsol": 49}}, "meV_per_%_of_strain_under_uniaxial_stress": {"[1 0 0]": {"r²SCAN": -1, "HSE06": 3, "PBEsol": -12}}}, "classical_rates_with_an_assumed_prefactor_of_1e13_per_s": {"at_400_°C": {"log10_of_hops_per_s": {"r²SCAN": 6.8, "HSE06": 6.4, "PBEsol": 8.0}, "factor_at_1_GPa_of_pressure": {"r²SCAN": 1.3, "HSE06": 1.3, "PBEsol": 1.3}, "range_of_the_methods_in_decades": 1.6}, "at_1000_°C": {"log10_of_hops_per_s": {"r²SCAN": 9.7, "HSE06": 9.5, "PBEsol": 10.4}, "factor_at_1_GPa_of_pressure": {"r²SCAN": 1.1, "HSE06": 1.2, "PBEsol": 1.1}, "range_of_the_methods_in_decades": 0.9}}}, "agreement_of_the_methods": "Each of the defect's volumes and slopes has 3 methods. Of the 7 that aren't close to zero, they differ on the sign of 1 (the uniaxial slope for the barrier on [1 0 0]), and their range is a median 2% of the largest size.", "series_in_r²SCAN": {"hydrostatic_pressure": {"volume_change_%": [-1.5, 0.0, 1.5], "pressure_GPa": [2.8, 0.0, -2.63], "lowest_form": {"mean_distance_from_Ge_to_its_3_nearest_O_Å": [1.833, 1.837, 1.84]}, "saddle": {"mean_distance_from_Ge_to_its_3_nearest_O_Å": [1.862, 1.861, 1.861]}, "barrier_eV": [0.786, 0.822, 0.859]}, "biaxial_strain_on_(0 0 1)": {"strain_%": [-2.0, -1.0, 0.0, 1.0, 2.0], "stress_GPa": [-6.97, -3.54, 0.0, 3.55, 7.05], "volume_change_per_unit_strain": 1.37, "lowest_form": {"mean_distance_from_Ge_to_its_3_nearest_O_Å": [1.831, 1.833, 1.837, 1.84, 1.843]}, "saddle": {"mean_distance_from_Ge_to_its_3_nearest_O_Å": [1.809, 1.837, 1.861, 1.889, 1.927]}, "barrier_eV": [0.632, 0.728, 0.822, 0.91, 0.987]}, "uniaxial_stress_along_[1 0 0]": {"strain_%": [-1.0, 0.0, 1.0], "stress_GPa": [-1.54, 0.0, 1.56], "volume_change_per_unit_strain": 0.38, "lowest_form": {"mean_distance_from_Ge_to_its_3_nearest_O_Å": [1.837, 1.837, 1.837]}, "saddle": {"mean_distance_from_Ge_to_its_3_nearest_O_Å": [1.858, 1.861, 1.866]}, "barrier_eV": [0.826, 0.822, 0.823]}}, "run_times": ["r²SCAN relaxation and search for lower states of the perfect supercell, in the DFT code (170 atoms): 139 s on 8 vCPUs (AMD EPYC).", "r²SCAN relaxation and search for lower states, in the DFT code (171 atoms): 457 s on 8 vCPUs (Intel Xeon).", "r²SCAN relaxations and searches for lower states under strain of the perfect supercell, in the DFT code, 3 runs (170 atoms): 254 to 506 s each on 8 vCPUs (AMD EPYC).", "r²SCAN relaxations and searches for lower states under strain, in the DFT code (171 atoms): 1,042 s on 8 vCPUs (AMD EPYC).", "r²SCAN saddle search and search for lower states, in the DFT code (171 atoms): 811 s on 8 vCPUs (AMD EPYC).", "r²SCAN saddle searches and searches for lower states under strain, in the DFT code (171 atoms): 1,207 s on 8 vCPUs (AMD EPYC).", "HSE06 relaxation and search for lower states of the perfect supercell, in the DFT code (170 atoms): 29 s on one H200.", "HSE06 relaxation and search for lower states, in the DFT code (171 atoms): 32 s on one H200.", "HSE06 saddle search and search for lower states, in the DFT code (171 atoms): 29 s on one H200.", "PBEsol relaxation and search for lower states of the perfect supercell, in the DFT code (170 atoms): 99 s on 8 vCPUs (AMD EPYC).", "PBEsol relaxation and search for lower states, in the DFT code (171 atoms): 113 s on 8 vCPUs (AMD EPYC).", "PBEsol saddle search and search for lower states, in the DFT code (171 atoms): 113 s on 8 vCPUs (AMD EPYC)."]}